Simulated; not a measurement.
{"formula": "CaZrZn17", "space_group": "R3m", "property": "optical response and colour of a metal", "method": {"name": "r²SCAN", "program": "dft", "known_error": "In our tests on 21 metals, its reflectance near 633 nm missed the measured one by 4 percentage points in the median, but by 19 to 28 in copper, TiN and AuAl₂, and in an earlier test by 38 in VN."}, "notes": ["The spectrum is that of independent particles, without local fields or spin–orbit coupling. The free electrons' damping isn't calculated, but taken as 0.1 eV. The transitions between bands are smeared by 0.1 eV, and their lifetimes, which would smooth peaks and dips, are left out.", "A reflectance is a flat surface's at normal incidence, and the colour is that of its mirror reflection in daylight. They and ε are means over polarisations. The film is free-standing and has that mean ε, and the sunlight is AM1.5G. The sphere is far smaller than the wavelength, and a value for a range is a mean over photon energy. The dip is the lowest clear local minimum from 390 to 750 nm, and its place is only rough.", "The lowest plasmon is taken as the first energy at which ε₁ rises through zero with an ε₂ under 2, or under 5 if that zero is sharp. The strongest peak of energy loss can lie far higher. Over 8 eV ε₁ often grazes zero, so the plasmon can be many eV wide, and another zero could have counted. Its energy hasn't been tested against measurement."], "structure": {"cell": {"a": 8.797, "c": 12.918}, "sites": [["Ca", "3a", 0, 0, 0.0002], ["Zr", "3a", 0, 0, 0.3321], ["Zn", "3a", 0, 0, 0.5605], ["Zn", "3a", 0, 0, 0.7604], ["Zn", "9b", 0.1661, 0.8339, 0.1492], ["Zn", "9b", 0.1686, 0.8314, 0.4977], ["Zn", "9b", 0.1755, 0.8245, 0.8439], ["Zn", "18c", 0.0354, 0.3668, 0.3307]], "relaxed_in": "r²SCAN", "starting_structure": "a calculated one from the Alexandria database"}, "values": {"unscreened_plasma_energy_of_free_electrons_eV": 3.81, "polarisation_of_plasmon_and_onset": "none, as they are those of the mean ε", "lowest_plasmon_eV": 12.48, "interband_onset_eV": null, "reflectance_percent": {"450 nm": 64, "550 nm": 59, "633 nm": 60, "650 nm": 60}, "permittivity_at_633_nm": {"ε1": -0.99, "ε2": 28}, "dip_in_reflectance": {"wavelength_nm": 580, "reflectance_percent": 58}, "interband_ε2": {"0.5 eV": 111, "0.75 eV": 73, "1 eV": 51, "1.25 eV": 34, "1.5 eV": 32, "2 eV": 27, "3 eV": 25, "5 eV": 5.1}, "plasmonic_quality_−ε1/ε2_at_633_nm": 0.04, "colour_CIELAB": {"L*": 81, "a*": 1, "b*": -4, "C*": 4}, "sunlight_absorbed_by_an_opaque_piece_percent": 35, "daylight_through_a_10_nm_film_percent": 14, "width_of_hyperbolic_range_eV": 0.0, "absorption_of_a_small_sphere_in_water_um2_per_um3": {"400 to 700 nm": 9.0, "700 to 1350 nm": 4.0}, "mean_interband_ε2_from_800_to_2500_nm": 57}, "ground_state": {"method": "r²SCAN", "program": "dft", "energy_above_hull_meV_per_atom": 19, "magnetic_order": "none"}, "notes_on_the_results": {"notes": ["The mean ε₁ first rises through zero at 1.54 eV, but with an ε₂ of 32 that is too damped to count as a plasmon. The lowest zero that is sharp, or has little loss, is the plasmon at 12.48 eV.", "The mean ε₂ of the transitions between bands is already over 1 at 0.3 eV, the lowest energy that is looked at, so no onset is given. A clear window, in which it stays under 1 just above the plasmon, is looked for only where the plasmon lies under 5 eV.", "The absorption of a small sphere of it in water has no strong, clear peak between 0.5 and 5 eV, but rises to 60 μm² per μm³ by 5 eV. The sphere's plasmon needs ε₁ near −3.5 and a small ε₂.", "From 1.46 eV to 1.71 eV, ε₁ is negative for one polarisation and positive for another, and that is the widest of several such stretches. But to count as hyperbolic it has to be larger in size than ε₂ in both, and no such range is 0.05 eV wide. Within that stretch it comes nearest at 1.60 eV, where ε is 1.6 + 33i across c and −1.6 + 30i along c."]}, "run_times": {"this_property": ["r²SCAN single point with independent-particle optics (19 atoms, 200 k-points, 212 bands, k·p interpolation between the k-points): 4.4 min on 4 vCPUs (AMD EPYC)."]}}